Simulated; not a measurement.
{"formula": "NiAsS", "space_group": "Pmn2_1", "property": "magnetic ground state among collinear orders", "method": {"name": "r²SCAN", "program": "dft", "known_error": "On metals of V to Ni other than oxides and halides in our tests, it told rightly whether a magnet has a net moment or is an antiferromagnet in 82 of 96, made strong magnets' net moments 14% too large on average, and gave moments to 13 of 22 that have no magnetic order. Its competing phases and elements may have used any of our builds. Put on one zero, their energies agreed within 0.13 meV per atom in nine of ten, but about one magnetic run in fifty ended in another state."}, "notes": ["The moments are spins alone, and a site's is that within a sphere whose radius is about 0.4 of its atom's shortest bond.", "Moments that are too large can reverse the polarisation's sign, as they do in iron.", "In our tests r²SCAN made most magnetic metals' net moments too large, a few by over half. A weak moment can be several times too large, and even a large one may not be real."], "caution": "Some of these results are doubtful; see the notes after them.", "values": {"magnetic_order": "ferromagnetic", "kind_of_order_is_decided_in_this_method": true, "net_moment_μB_per_formula_unit": 0.63, "magnetisation_T": 0.16, "site_moments_μB": {"Ni": 0.55, "S": 0.08}, "spin_polarisation_at_fermi_level_percent": -30, "list_of_orders": [{"order": "parallel spins", "energy_meV_per_magnetic_atom": 0}, {"order": "spins opposed in none of the Ni–Ni pairs at 3.56 Å, all at 4.04 Å and none at 5.66 Å (0.4 μB on Ni)", "energy_meV_per_magnetic_atom": 5.5}, {"order": "spins opposed in none of the Ni–Ni pairs at 3.56 Å, half at 4.04 Å and all at 5.66 Å (0.4 μB on Ni)", "energy_meV_per_magnetic_atom": 8.7}, {"order": "spins opposed in half of the Ni–Ni pairs at 3.56 Å, 1/4 at 4.04 Å and none at 5.66 Å (0.3 μB on Ni)", "energy_meV_per_magnetic_atom": 9.2}, {"order": "spins opposed in all of the Ni–Ni pairs at 3.56 Å, half at 4.04 Å and none at 5.66 Å (0.2 μB on Ni)", "energy_meV_per_magnetic_atom": 14.9}]}, "structure": {"cell": {"a": 3.556, "b": 4.699, "c": 5.663}, "sites": [["Ni", "2a", 0, 0.2404, 0], ["As", "2a", 0, 0.4527, 0.3803], ["S", "2a", 0, 0.0577, 0.6228]], "relaxed_in": "r²SCAN", "starting_structure": "a calculated one from the Alexandria database"}, "ground_state": {"method": "r²SCAN", "program": "dft", "energy_above_hull_meV_per_atom": 0}, "notes_on_the_results": {"notes": ["By their coarse meshes of k-points, the list's energies can be several meV off.", "The polarisation is averaged over about 0.1 eV, and is negative since it favours the minority spin.", "This is the lowest state found from 12 collinear starts. The list's distances and energies, per Ni, are from rougher runs with fewer k-points, on the structure relaxed from parallel spins. With the two compared states relaxed and with the full k-points, the best other state of short period (spins opposed in all of the pairs at 3.56 Å, half at 4.04 Å and none at 5.66 Å) lies 11.6 meV per Ni higher. An order that turns over less often, as with two layers up and two down, or unevenly, as with one spin in four, lies closer to parallel spins, at +5.4 meV per Ni with the full k-points, but isn't counted as the best other state. At least one more order whose period is longer than the shortest in its direction lies closer too, and isn't counted either. The list leaves out further states, from +16.3 up."]}}